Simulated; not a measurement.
{"series": "Capture at the (+1/0) level of F_C in 4H-SiC, alone and with a neighbouring defect", "what_changes": "the neighbour", "about": "These values are gathered from the members' own records, and the series may have further members that aren't given here. A pair of members is compared in the methods that have both. The methods disagree on it if two put it in opposite orders, each by more than any stated margin, and it's otherwise too close to tell if one is within that margin. Signs are counted likewise. A percentage is null where the mean size is within the margin. Agreement between methods doesn't show that they're right.", "quantities": [{"quantity": "the level above the valence band, in eV", "methods_and_checks": ["DFT, in supercells of 120 to 224 sites, with the screened hybrid HSE06, r²SCAN with 1/ε∞ of exact exchange (DD-r²SCAN), the middle-range hybrid HISS and plain r²SCAN. Each has its own band edges and its own curves, along the line between the two charges' minima. A small v is a vacancy. HSE06's levels passed their lab check, missing 55 measured ones, mostly in Si, Ge and GaN, by 0.13 eV on average (10% of the gap), while HISS's and r²SCAN's failed it. HSE06's differences within a host missed by 0.14 eV, nearly their own mean size, its only three in oxides were about 0.4 eV too shallow, and no gate oxide or silicon nitride was checked."], "members": [{"member": "F_C", "note": "It lies on the quasi-cubic site of C.", "DD-r²SCAN": 2.98, "HISS": 3.26, "r²SCAN": 2.41}, {"member": "F_C–v_Si", "note": "It lies on the hexagonal site of Si and the quasi-cubic site of C. Its own record has further notes.", "DD-r²SCAN": 1.91, "HISS": 2.07, "r²SCAN": 1.39}, {"member": "Be_Si–F_C", "note": "It lies on the hexagonal site of Si and the quasi-cubic site of C. 0 is never the stable charge. Its own record has further notes.", "DD-r²SCAN": 2.17, "HISS": 2.45, "r²SCAN": 1.63}, {"member": "B_C–F_C", "note": "It lies on the quasi-cubic site of C and the quasi-cubic site of C. +1 is never the stable charge. Its own record has further notes.", "DD-r²SCAN": 1.49, "HISS": 1.65, "r²SCAN": 0.99}, {"member": "B_Si–F_C", "note": "It lies on the hexagonal site of Si and the quasi-cubic site of C. +1 is never the stable charge. Its own record has further notes.", "DD-r²SCAN": 1.95, "HISS": 2.17, "r²SCAN": 1.41}, {"member": "C_Si–F_C", "note": "Its own record has further notes.", "DD-r²SCAN": 2.14, "HISS": 2.36, "r²SCAN": 1.62}, {"member": "F_C–O_i", "note": "It lies on the quasi-cubic site of C. Its own record has further notes. In F_C–O_i(+1), F has left its site. In F_C–O_i(0), F has left its site.", "DD-r²SCAN": 3.02, "HISS": 3.32, "r²SCAN": 2.4}, {"member": "F_C–F_i", "note": "It lies on the quasi-cubic site of C.", "DD-r²SCAN": 2.95, "HISS": 3.25, "r²SCAN": 2.26}, {"member": "F_C–Mg_Si", "note": "It lies on the hexagonal site of C and the quasi-cubic site of Si. 0 is never the stable charge. Its own record has further notes.", "DD-r²SCAN": 2.06, "HISS": 2.31, "r²SCAN": 1.56}, {"member": "Al_Si–F_C", "note": "It lies on the hexagonal site of Si and the quasi-cubic site of C. +1 is never the stable charge. Its own record has further notes.", "HISS": 1.69}, {"member": "F_C–Si_C", "note": "It lies on the quasi-cubic site of C and the quasi-cubic site of C.", "DD-r²SCAN": 2.91, "HISS": 3.18, "r²SCAN": 2.34}, {"member": "F_C–P_C", "note": "It lies on the quasi-cubic site of C and the quasi-cubic site of C.", "DD-r²SCAN": 2.75, "HISS": 2.97, "r²SCAN": 2.18}, {"member": "F_C–P_Si", "note": "It lies on the hexagonal site of Si and the quasi-cubic site of C. Its own record has further notes.", "DD-r²SCAN": 2.66, "HISS": 2.87, "r²SCAN": 2.1}, {"member": "F_C–Ga_Si", "note": "It lies on the hexagonal site of Si and the quasi-cubic site of C. +1 is never the stable charge. Its own record has further notes.", "DD-r²SCAN": 1.72, "HISS": 1.95, "r²SCAN": 1.19}, {"member": "F_C–Ge_Si", "note": "It lies on the hexagonal site of Si and the quasi-cubic site of C. Its own record has further notes.", "DD-r²SCAN": 2.98, "HISS": 3.27, "r²SCAN": 2.41}, {"member": "As_Si–F_C", "note": "It lies on the hexagonal site of Si and the quasi-cubic site of C.", "DD-r²SCAN": 2.68, "HISS": 2.89}]}, {"quantity": "the mean of the two charges' relaxation energies, in eV", "methods_and_checks": ["DFT, in supercells of 120 to 224 sites, with the screened hybrid HSE06, r²SCAN with 1/ε∞ of exact exchange (DD-r²SCAN), the middle-range hybrid HISS and plain r²SCAN. Each has its own band edges and its own curves, along the line between the two charges' minima. A small v is a vacancy. These missed their lab check: 20 in HSE06, mostly in GaN, were too large by 0.17 eV on average (53% of their mean), as an offset and not a factor, though changes within a host were good to 28%."], "members": [{"member": "F_C", "note": "It lies on the quasi-cubic site of C. HSE06's, DD-r²SCAN's, HISS's and r²SCAN's rest on an extended curve.", "DD-r²SCAN": 0.71}, {"member": "F_C–v_Si", "note": "It lies on the hexagonal site of Si and the quasi-cubic site of C. Its own record has further notes.", "HISS": 0.43}, {"member": "Be_Si–F_C", "note": "It lies on the hexagonal site of Si and the quasi-cubic site of C. 0 is never the stable charge. Its own record has further notes.", "DD-r²SCAN": 0.72, "HISS": 0.77, "r²SCAN": 0.59}, {"member": "B_C–F_C", "note": "It lies on the quasi-cubic site of C and the quasi-cubic site of C. +1 is never the stable charge. Its own record has further notes.", "DD-r²SCAN": 0.91, "HISS": 1.03, "r²SCAN": 0.81}, {"member": "B_Si–F_C", "note": "It lies on the hexagonal site of Si and the quasi-cubic site of C. +1 is never the stable charge. Its own record has further notes.", "DD-r²SCAN": 1.08, "HISS": 1.19, "r²SCAN": 0.96}, {"member": "C_Si–F_C", "note": "Its own record has further notes.", "DD-r²SCAN": 0.78, "HISS": 0.86, "r²SCAN": 0.66}, {"member": "F_C–O_i", "note": "It lies on the quasi-cubic site of C. Its own record has further notes. In F_C–O_i(+1), F has left its site. In F_C–O_i(0), F has left its site. r²SCAN's rests on an extended curve.", "DD-r²SCAN": 0.51, "HISS": 0.54, "r²SCAN": 0.35}, {"member": "F_C–F_i", "note": "It lies on the quasi-cubic site of C."}, {"member": "F_C–Mg_Si", "note": "It lies on the hexagonal site of C and the quasi-cubic site of Si. 0 is never the stable charge. Its own record has further notes.", "DD-r²SCAN": 0.69, "HISS": 0.75, "r²SCAN": 0.58}, {"member": "Al_Si–F_C", "note": "It lies on the hexagonal site of Si and the quasi-cubic site of C. +1 is never the stable charge. Its own record has further notes.", "DD-r²SCAN": 0.94, "HISS": 1.06, "r²SCAN": 0.86}, {"member": "F_C–Si_C", "note": "It lies on the quasi-cubic site of C and the quasi-cubic site of C. HSE06's, DD-r²SCAN's, HISS's and r²SCAN's rest on an extended curve.", "DD-r²SCAN": 0.8, "HISS": 0.86}, {"member": "F_C–P_C", "note": "It lies on the quasi-cubic site of C and the quasi-cubic site of C.", "DD-r²SCAN": 0.58, "HISS": 0.65, "r²SCAN": 0.49}, {"member": "F_C–P_Si", "note": "It lies on the hexagonal site of Si and the quasi-cubic site of C. Its own record has further notes. In r²SCAN the relaxation energy of F_C–P_Si(0) is from a calculated point that the curves leave out, where the carrier has partly spread.", "DD-r²SCAN": 0.86, "HISS": 0.95, "r²SCAN": 0.75}, {"member": "F_C–Ga_Si", "note": "It lies on the hexagonal site of Si and the quasi-cubic site of C. +1 is never the stable charge. Its own record has further notes.", "HISS": 1.12, "r²SCAN": 0.91}, {"member": "F_C–Ge_Si", "note": "It lies on the hexagonal site of Si and the quasi-cubic site of C. Its own record has further notes.", "HISS": 0.66, "r²SCAN": 0.53}, {"member": "As_Si–F_C", "note": "It lies on the hexagonal site of Si and the quasi-cubic site of C.", "DD-r²SCAN": 0.86, "HISS": 0.95, "r²SCAN": 0.75}]}, {"quantity": "the classical barrier to capturing an electron, in eV, where the level is in the gap and the curves give one under 2.5", "methods_and_checks": ["DFT, in supercells of 120 to 224 sites, with the screened hybrid HSE06, r²SCAN with 1/ε∞ of exact exchange (DD-r²SCAN), the middle-range hybrid HISS and plain r²SCAN. Each has its own band edges and its own curves, along the line between the two charges' minima. A small v is a vacancy. These missed their lab check: half of 16 in HSE06 were 0.12 to 2.3 eV where the measured activation energy is under 0.09, so a high one doesn't show that the real capture is slow."], "members": [{"member": "F_C", "note": "It lies on the quasi-cubic site of C. HSE06's, DD-r²SCAN's, HISS's and r²SCAN's rest on an extended curve.", "DD-r²SCAN": 0.0, "HISS": 0.02, "r²SCAN": 0.06}, {"member": "F_C–v_Si", "note": "It lies on the hexagonal site of Si and the quasi-cubic site of C. Its own record has further notes. HSE06's, DD-r²SCAN's and HISS's rest on an extended curve."}, {"member": "Be_Si–F_C", "note": "It lies on the hexagonal site of Si and the quasi-cubic site of C. 0 is never the stable charge. Its own record has further notes. HSE06's is not found, as the level stops moving. In HSE06 the carrier moves to other atoms on the way to the conduction band, and the curves follow it."}, {"member": "B_C–F_C", "note": "It lies on the quasi-cubic site of C and the quasi-cubic site of C. +1 is never the stable charge. Its own record has further notes. HSE06's is not found, as the level stops moving."}, {"member": "B_Si–F_C", "note": "It lies on the hexagonal site of Si and the quasi-cubic site of C. +1 is never the stable charge. Its own record has further notes. HSE06's is not found, as the level stops moving."}, {"member": "C_Si–F_C", "note": "Its own record has further notes. HSE06's is not found, as the level stops moving."}, {"member": "F_C–O_i", "note": "It lies on the quasi-cubic site of C. Its own record has further notes. In F_C–O_i(+1), F has left its site. In F_C–O_i(0), F has left its site. HSE06's, DD-r²SCAN's, HISS's and r²SCAN's rest on an extended curve.", "DD-r²SCAN": 0.08, "HISS": 0.01, "r²SCAN": 0.0}, {"member": "F_C–F_i", "note": "It lies on the quasi-cubic site of C.", "r²SCAN": 0.09}, {"member": "F_C–Mg_Si", "note": "It lies on the hexagonal site of C and the quasi-cubic site of Si. 0 is never the stable charge. Its own record has further notes. HSE06's is not found, as the level stops moving. In HSE06 the carrier moves to other atoms on the way to the conduction band, and the curves follow it."}, {"member": "Al_Si–F_C", "note": "It lies on the hexagonal site of Si and the quasi-cubic site of C. +1 is never the stable charge. Its own record has further notes. HSE06's is not found, as the level stops moving."}, {"member": "F_C–Si_C", "note": "It lies on the quasi-cubic site of C and the quasi-cubic site of C. HSE06's, DD-r²SCAN's, HISS's and r²SCAN's rest on an extended curve.", "DD-r²SCAN": 0.01, "HISS": 0.04, "r²SCAN": 0.06}, {"member": "F_C–P_C", "note": "It lies on the quasi-cubic site of C and the quasi-cubic site of C. HSE06's, DD-r²SCAN's, HISS's and r²SCAN's rest on an extended curve.", "DD-r²SCAN": 0.07, "HISS": 0.03, "r²SCAN": 0.0}, {"member": "F_C–P_Si", "note": "It lies on the hexagonal site of Si and the quasi-cubic site of C. Its own record has further notes. DD-r²SCAN's, HISS's and r²SCAN's rest on an extended curve.", "HISS": 0.05, "r²SCAN": 0.0}, {"member": "F_C–Ga_Si", "note": "It lies on the hexagonal site of Si and the quasi-cubic site of C. +1 is never the stable charge. Its own record has further notes. HSE06's is not found, as the level stops moving."}, {"member": "F_C–Ge_Si", "note": "It lies on the hexagonal site of Si and the quasi-cubic site of C. Its own record has further notes. HSE06's, DD-r²SCAN's, HISS's and r²SCAN's rest on an extended curve.", "DD-r²SCAN": 0.0, "HISS": 0.02, "r²SCAN": 0.05}, {"member": "As_Si–F_C", "note": "It lies on the hexagonal site of Si and the quasi-cubic site of C. r²SCAN's rests on an extended curve.", "HISS": 0.09, "r²SCAN": 0.01}]}, {"quantity": "the classical barrier to capturing a hole, in eV, where the level is in the gap and the curves give one under 2.5", "methods_and_checks": ["DFT, in supercells of 120 to 224 sites, with the screened hybrid HSE06, r²SCAN with 1/ε∞ of exact exchange (DD-r²SCAN), the middle-range hybrid HISS and plain r²SCAN. Each has its own band edges and its own curves, along the line between the two charges' minima. A small v is a vacancy. These missed their lab check: half of 16 in HSE06 were 0.12 to 2.3 eV where the measured activation energy is under 0.09, so a high one doesn't show that the real capture is slow."], "members": [{"member": "F_C", "note": "It lies on the quasi-cubic site of C. HSE06's is over 2.5."}, {"member": "F_C–v_Si", "note": "It lies on the hexagonal site of Si and the quasi-cubic site of C. Its own record has further notes."}, {"member": "Be_Si–F_C", "note": "It lies on the hexagonal site of Si and the quasi-cubic site of C. 0 is never the stable charge. Its own record has further notes."}, {"member": "B_C–F_C", "note": "It lies on the quasi-cubic site of C and the quasi-cubic site of C. +1 is never the stable charge. Its own record has further notes. HSE06's, DD-r²SCAN's, HISS's and r²SCAN's rest on an extended curve.", "DD-r²SCAN": 0.07, "HISS": 0.07, "r²SCAN": 0.0}, {"member": "B_Si–F_C", "note": "It lies on the hexagonal site of Si and the quasi-cubic site of C. +1 is never the stable charge. Its own record has further notes. HSE06's, DD-r²SCAN's and r²SCAN's rest on an extended curve.", "r²SCAN": 0.01}, {"member": "C_Si–F_C", "note": "Its own record has further notes. HSE06's is 0.6 to 1.2, by where the extension begins. DD-r²SCAN's and HISS's rest on an extended curve. In HSE06 the range of the hole's barrier includes an extension from a point at which two orbitals seem to mix, which tends to be too high."}, {"member": "F_C–O_i", "note": "It lies on the quasi-cubic site of C. Its own record has further notes. In F_C–O_i(+1), F has left its site. In F_C–O_i(0), F has left its site. HSE06's is over 2.5."}, {"member": "F_C–F_i", "note": "It lies on the quasi-cubic site of C. HSE06's is over 2.5."}, {"member": "F_C–Mg_Si", "note": "It lies on the hexagonal site of C and the quasi-cubic site of Si. 0 is never the stable charge. Its own record has further notes."}, {"member": "Al_Si–F_C", "note": "It lies on the hexagonal site of Si and the quasi-cubic site of C. +1 is never the stable charge. Its own record has further notes. HSE06's, DD-r²SCAN's and HISS's rest on an extended curve.", "DD-r²SCAN": 0.05, "HISS": 0.05, "r²SCAN": 0.0}, {"member": "F_C–Si_C", "note": "It lies on the quasi-cubic site of C and the quasi-cubic site of C. HSE06's is over 2.5."}, {"member": "F_C–P_C", "note": "It lies on the quasi-cubic site of C and the quasi-cubic site of C. HSE06's is over 2.5. r²SCAN's rests on an extended curve."}, {"member": "F_C–P_Si", "note": "It lies on the hexagonal site of Si and the quasi-cubic site of C. Its own record has further notes. In HSE06 the carrier moves to other atoms on the way to the valence band, and the curves follow it."}, {"member": "F_C–Ga_Si", "note": "It lies on the hexagonal site of Si and the quasi-cubic site of C. +1 is never the stable charge. Its own record has further notes. HSE06's, DD-r²SCAN's and r²SCAN's rest on an extended curve.", "r²SCAN": 0.01}, {"member": "F_C–Ge_Si", "note": "It lies on the hexagonal site of Si and the quasi-cubic site of C. Its own record has further notes. HSE06's is over 2.5."}, {"member": "As_Si–F_C", "note": "It lies on the hexagonal site of Si and the quasi-cubic site of C. HSE06's, DD-r²SCAN's and HISS's rest on an extended curve. In HISS the carrier moves to other atoms on the way to the valence band, and the curves follow it."}]}]}